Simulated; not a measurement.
{"formula": "K2EuSiSe5", "space_group": "P2_1/c", "property": "relaxed structure and ground state", "method": {"name": "PBEsol", "program": "dft", "in_general": "The crystal is relaxed with density functional theory in a plane-wave PAW code, using PBEsol, a GGA functional, with spin. DFT starts from a learned potential's guess (PET-MAD or PET-OMat) where that lies near the starting structure, and from the starting structure too where the guess goes far. A few collinear magnetic orders are tried wherever a moment survives, and the relaxation keeps the starting symmetry unless such an order lowers it. All this is at 0 K, for perfectly ordered crystals, without zero-point energy, spin–orbit coupling, a Hubbard U or long-range dispersion forces.", "caveats": ["PBEsol puts Eu's filled 4f levels too high, which narrows the gap of a compound of divalent Eu or closes it, and its volume can be 10% too small."]}, "notes": ["PBEsol puts Eu's filled 4f levels too high, which narrows the gap of a compound of divalent Eu or closes it, and its volume can be 10% too small."], "caution": "Some of these results are doubtful; see the notes after them.", "values": {"volume_Å3_per_atom": 27.42, "density_g_per_cm3": 4.39, "formation_energy_eV_per_atom": -1.106, "band_gap_eV": 0.25, "least_direct_gap_eV": 0.26, "magnetic_order": "antiferromagnetic", "net_spin_moment_μB_per_formula_unit": 0.0, "largest_atomic_spin_moment_μB": 6.74}, "structure": {"cell": {"a": 11.57, "b": 9.756, "c": 8.746, "beta": 90.53}, "sites": [["K", "4e", 0.0426, 0.2024, 0.0246], ["K", "4e", 0.1981, 0.548, 0.8642], ["Eu", "4e", 0.4866, 0.228, 0.0998], ["Si", "4e", 0.2549, 0.0166, 0.7969], ["Se", "4e", 0.0755, 0.5115, 0.1954], ["Se", "4e", 0.2553, 0.6405, 0.4944], ["Se", "4e", 0.2902, 0.2368, 0.8631], ["Se", "4e", 0.4049, 0.5371, 0.135], ["Se", "4e", 0.4236, 0.5622, 0.6731]], "relaxed_in": "PBEsol", "starting_structure": "a measured one from the Crystallography Open Database", "before_relaxation": {"space_group": "P2_1/c", "cell": {"a": 11.669, "b": 9.844, "c": 8.917, "beta": 91.58}, "sites": [["K", "4e", 0.0602, 0.1973, 0.0443], ["K", "4e", 0.1959, 0.5581, 0.8718], ["Eu", "4e", 0.4838, 0.2337, 0.1029], ["Si", "4e", 0.2526, 0.0218, 0.7879], ["Se", "4e", 0.0742, 0.5159, 0.1947], ["Se", "4e", 0.2427, 0.622, 0.4944], ["Se", "4e", 0.2855, 0.2404, 0.8495], ["Se", "4e", 0.3977, 0.5405, 0.139], ["Se", "4e", 0.4063, 0.5638, 0.6556]]}}, "measured": ["Measured at 171 K: a = 11.669 Å, b = 9.844 Å, c = 8.917 Å and β = 91.58° (Evenson and Dorhout, Inorganic Chemistry, 2001; COD 4319632). The relaxed volume is 3.6% smaller. In the measured cell, the relaxed fractional coordinates put every atom within 0.28 Å of its measured place. One Se atom's nearest Se in the measured crystal lies at 2.43 Å, and in the relaxed one those two lie 2.60 Å apart. Either the calculation or the measurement may be at fault, since published coordinates are often much less sure than the cell."], "notes_on_the_results": {"notes": ["Relaxed K₂EuSiSe₅: space group P2_1/c, 36 atoms in the primitive cell, 27.42 Å³ per atom, 4.39 g/cm³", "Neighbours: K1 has 6 Se at 3.22 to 3.65 Å and 1 Si at 3.66 Å [2 more Se at 4.14 to 4.16 Å]. K2 has 7 Se at 3.11 to 3.43 Å. Eu has 9 Se at 2.99 to 3.33 Å. Si has 4 Se (1 at 2.26, 1 at 2.27 and 2 at 2.31 Å) [SiSe₄ tetrahedron, angles 102 to 116°]. Se1 has 1 Si at 2.27 Å and 6 K at 3.26 to 3.65 Å. Se2 has 1 Si at 2.31 Å, 1 Se at 2.60 Å (Si–Se–Se 105°), 1 Eu at 3.22 Å and 3 K (1 at 3.31, 1 at 3.43 and 1 at 3.50 Å). Se3 has 1 Si at 2.26 Å, 2 Eu at 3.06 and 3.27 Å and 2 K at 3.22 Å. Se4 has 1 Si at 2.31 Å, 1 Se at 2.76 Å (Si–Se–Se 95°), 3 Eu (1 at 3.18, 1 at 3.22 and 1 at 3.33 Å) and 1 K at 3.35 Å. Se5 has 2 Se at 2.60 and 2.76 Å, 3 Eu (1 at 2.99, 1 at 3.03 and 1 at 3.07 Å) and 1 K at 3.11 Å. The shortest K–K distance is 3.83 Å and Eu–Si 3.93 Å.", "DFT ends in this structure both from the starting structure and from a learned potential's guess.", "Formation energy: −1.106 eV per atom, from bcc K (space group Im-3m), bcc Eu (space group Im-3m, antiferromagnetic in PBEsol), Si (space group Fd-3m) and trigonal Se (space group P3_121).", "Magnetism: undecided, since the lowest states are too close to rank with confidence. One has a net moment of 3.5 μB per formula unit, and the results here are for another, which is antiferromagnetic, with no net moment. Spins are parallel out to 4.39 Å, and opposed in all of the Eu–Eu pairs at 4.79 Å and in all at 5.55 Å. The spins form alternating (010) layers, 4.9 Å apart. The moments within atomic spheres, whose radii are about 0.4 of each atom's shortest bond and so grow with it, are Eu ±6.74 μB.", "This is the lowest state found from 13 collinear starts. On the structure relaxed from parallel spins, rougher runs with fewer k-points give the states these energies in meV per Eu, by the share of Eu–Eu pairs that are opposed: this order (none at 4.39 Å, all at 4.79 Å, all at 5.55 Å and none at 11.57 Å), −1.6; none at 4.39 Å, all at 4.79 Å, all at 5.55 Å and all at 11.57 Å, −1.6; all at 4.39 Å, all at 4.79 Å, none at 5.55 Å and all at 11.57 Å, −1.6; all at 4.39 Å, all at 4.79 Å, none at 5.55 Å and none at 11.57 Å, −1.5; parallel, 0. With the full k-points, and relaxed only where that promised a gain, this state lies 1.6 meV per Eu below parallel spins. Relaxing this order promised next to no gain, so its structure is the one to which the parallel start relaxed. In the rougher runs, an opposed order at −1.5 meV per Eu has a gap in PBEsol that is 0.08 eV wider than parallel spins'. The list leaves out further states, from −1.5 up.", "Band gap (PBEsol): 0.25 eV, indirect, from the zone-boundary point k = (0.5, 0.5, 0) to a point near k = (0.28, 0, 0.25). The least direct gap is 0.26 eV, at a point near k = (0.28, 0, 0.25). But PBEsol puts europium's filled 4f states too high, so the real gap may be much wider. Here k is in the reciprocal axes of the conventional cell."], "on_the_method": {"caveats": ["The least direct gap is 0.26 eV, at a point near k = (0.28, 0, 0.25). But PBEsol puts europium's filled 4f states too high, so the real gap may be much wider."]}}, "run_times": {"this_calculation": ["The learned potential PET-OMat, first guess at the structure, which DFT may not use (36 atoms): 8 s on 4 vCPUs (Intel Xeon).", "PBEsol single point, 23 runs (spin-polarised): from 13 s (36 atoms, 12 k-points, light settings) to 2.5 min (36 atoms, 54 k-points) on 16 vCPUs, summing to 17 min.", "PBEsol relaxation, 2 runs (36 atoms, spin-polarised): 90 s (12 k-points, 8 steps) and 2.9 min (24 k-points, 10 steps) on 16 vCPUs (Intel Xeon).", "PBEsol single point with band energies, 3 runs (36 atoms, 54 k-points, spin-polarised): from 2.5 min (bands at 26 k-points) to 5.4 min (bands at 71 k-points) on 16 vCPUs (Intel Xeon), summing to 12 min.", "Together these used 9.0 vCPU-hours."]}}